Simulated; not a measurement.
{"formula": "La2Cu4InGa3", "space_group": "P-4m2", "property": "orbital make-up of the electronic states", "method": {"name": "r²SCAN, with Löwdin's projections of the states", "program": "our DFT code", "known_error": "In our tests on 61 crystals, our DFT code and VASP agreed within 0.05 eV on a centre and 1 point on a share nine times in ten, but another choice of orbitals often changes a share by 10 to 60% of itself, and typically moves a centre by 0.1 eV, or by 0.3 for an early metal's d and 0.7 for a metal's p."}, "notes": ["Our DFT code projects the states on free atoms' orbitals, made orthogonal by Löwdin's method, and our own script averages over energy, so counts and shares are approximate.", "A shell's centre is the mean energy of the middle 80% of its filled states, over all its element's atoms, and its marks are the means around their 10% and 90% points. Its count includes its share of the bonds, so a formally empty shell has one too.", "Energies are from the Fermi level, and states are counted down to −12 eV, or −17 for La 5d, In 5s, In 5p, Ga 4s and Ga 4p. A shell may have gaps between its marks, so its centre is a mean and needn't be a level. Weight in a distant band can pull a mark far out, and the centre too.", "Densities of states are of both spins, and are converged to about 5%, except beside narrow peaks and in dips. Those at the Fermi level are averaged over about 0.1 eV, so beside a steep edge they take in its tail.", "The rest of the states lies in shells that aren't named, such as most elements' outer s, or in no orbital, as between the atoms. Most metals' empty p shells aren't projected on, so their neighbours' counts and shares take in part of that weight.", "The d shell of La is wide enough to take in part of the neighbours' states, so its weight in the filled states and at the Fermi level can be too high.", "The f shell of La is empty in the free atom, so its count is mixed in from other states, and its weight in the filled states and at the Fermi level depends much on the projection.", "These states are calculated without spin–orbit coupling, which would split In 5p."], "values": {"filled_shells": {"La 5d": {"electrons_per_atom": 2.2, "centre_eV": -2.22, "lower_mark_eV": -6.5, "upper_mark_eV": -0.2}, "La 4f": {"electrons_per_atom": 0.1, "centre_eV": -1.68, "lower_mark_eV": -4.4, "upper_mark_eV": -0.2}, "Cu 3d": {"electrons_per_atom": 9.7, "centre_eV": -3.16, "lower_mark_eV": -3.8, "upper_mark_eV": -2.5}, "In 5s": {"electrons_per_atom": 1.1, "centre_eV": -5.67, "lower_mark_eV": -8.5, "upper_mark_eV": -1.7}, "In 5p": {"electrons_per_atom": 2.2, "centre_eV": -2.76, "lower_mark_eV": -7.2, "upper_mark_eV": -0.4}, "Ga 4s": {"electrons_per_atom": 1.3, "centre_eV": -6.28, "lower_mark_eV": -8.2, "upper_mark_eV": -1.8}, "Ga 4p": {"electrons_per_atom": 2.5, "centre_eV": -2.29, "lower_mark_eV": -5.5, "upper_mark_eV": -0.3}}, "states_at_the_fermi_level_per_eV_per_atom": 0.56, "mean_states_per_eV_per_atom_in_ranges_from_the_fermi_level": {"−1.5 to 0 eV": 0.57, "−0.3 to 0 eV": 0.62, "0 to 0.3 eV": 0.51, "0 to 1.5 eV": 0.36}, "shares_at_the_fermi_level_percent": {"La 5d": 37, "Ga 4p": 32, "Cu 3d": 10, "In 5p": 8, "La 4f": 3, "Ga 4s": 2, "In 5s": 1, "the rest": 7}, "states_at_the_fermi_level_per_eV_per_atom_of_its_element": {"La 5d": 1.03, "La 4f": 0.083, "Cu 3d": 0.14, "In 5s": 0.042, "In 5p": 0.45, "Ga 4s": 0.035, "Ga 4p": 0.6}}, "structure": {"cell": {"a": 4.318, "c": 10.241}, "sites": [["La", "2g", 0, 0.5, 0.2358], ["Cu", "1a", 0, 0, 0], ["Cu", "1b", 0.5, 0.5, 0], ["Cu", "2g", 0, 0.5, 0.643], ["In", "1c", 0.5, 0.5, 0.5], ["Ga", "1d", 0, 0, 0.5], ["Ga", "2g", 0, 0.5, 0.881]], "relaxed_in": "r²SCAN", "starting_structure": "a calculated one from the Alexandria database"}, "ground_state": {"method": "r²SCAN", "program": "our DFT code", "energy_above_hull_meV_per_atom": 21, "magnetic_order": "none"}, "notes_on_the_results": {"notes": ["Within 1.5 eV of the Fermi level the density of states, per eV and atom and averaged over about 0.1 eV, is highest (0.78) at −0.40 eV. Within 1.5 eV of the Fermi level it is lowest (0.23) at +1.40 eV."]}, "run_times": {"this_property": ["Our DFT code, r²SCAN single point with density of states (10 atoms, 256 k-points, 1,575-point k-mesh for the density of states): 36 s on 16 vCPUs (AMD EPYC)."]}}